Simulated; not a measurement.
{"formula": "Mg3NiPt12", "space_group": "P4/mmm", "property": "relaxed structure and formation energy", "method": {"name": "r²SCAN", "program": "our DFT code", "known_error": "On magnetic metals in our tests, it missed measured formation enthalpies by 0.08 eV per atom and volumes by 2% on average. Its competing phases and elements may have used any of our builds. Put on one zero, their energies agreed within 0.13 meV per atom in nine of ten, but about one magnetic run in fifty ended in another state."}, "notes": ["A learned potential took the relaxation's first steps, and DFT finished it. No distortion of lower symmetry was looked for, except any that an order of spins or orbitals brings, so the crystal may be unstable against one.", "The values with spin–orbit coupling rest on a further run, with no atom moved and the spins started along c. All the others leave it out. In our tests on six compounds, our DFT code and VASP differed by 0.01 eV per atom on average in the coupling's effect on the formation energy.", "The hull is built from a list of measured and predicted phases of these elements, in the same method. Most of those were relaxed by a learned potential and then loosely by DFT, which in a few left the potential's cell as it was.", "In our tests the cohesive energies of 22 transition metals missed by 0.4 eV per atom on average, and a compound carries its elements' errors in proportion.", "The states at the Fermi level are averaged over about 0.1 eV.", "A label such as Mg1 counts that element's sites, in the structure's order.", "The formation energy is relative to hcp Mg, ferromagnetic fcc Ni and fcc Pt.", "Our list of phases has no other structure of this formula, so none was compared.", "r²SCAN can give a metal moments that are too large, or that the real one lacks, and can choose the wrong order."], "values": {"formation_energy_eV_per_atom": -0.492, "energy_above_hull_meV_per_atom": 5, "cohesive_energy_eV_per_atom": 5.36, "band_gap_eV": 0.0, "states_at_fermi_level_per_eV_per_atom": 0.9, "unenhanced_sommerfeld_coefficient_mJ_per_K2_per_mol_of_atoms": 2.12, "density_g_per_cm3": 17.19, "volume_Å3_per_atom": 14.93, "magnetic_order": "antiferromagnetic", "kind_of_order_is_decided_in_this_method": true, "net_moment_μB_per_formula_unit": 0.0, "formation_energy_with_spin_orbit_eV_per_atom": -0.468, "band_gap_with_spin_orbit_eV": 0.0, "states_at_fermi_level_with_spin_orbit_per_eV_per_atom": 0.94, "dimensions_of_bonding": 3, "is_polar": false, "nearest_neighbours_Å": {"Ni–Pt": 2.72, "Pt–Pt": 2.72, "Mg–Pt": 2.76}, "neighbours": {"Mg1 and Mg2": "12 Pt at 2.76 to 2.79 Å [cuboctahedron]", "Ni": "12 Pt (8 at 2.72 and 4 at 2.76 Å) [cuboctahedron]", "Pt1, Pt3 and Pt4": "4 Mg at 2.76 to 2.78 Å and 8 Pt at 2.76 to 2.78 Å [cuboctahedron]", "Pt2": "8 Pt at 2.72 Å and 4 Ni at 2.76 Å [cuboctahedron]", "Pt5": "2 Ni at 2.72 Å, 8 Pt (2 at 2.72, 4 at 2.76 and 2 at 2.78 Å) and 2 Mg at 2.79 Å [cuboctahedron]"}, "shortest_distances_of_other_pairs_Å": {"Mg–Ni": 3.89, "Mg–Mg": 3.91, "Ni–Ni": 3.91}, "lowest_mixture_of_other_formulas": [{"formula": "MgPt3", "space_group": "Pm-3m", "share_of_atoms": 0.688, "formation_energy_eV_per_atom": -0.625, "structure_is_from": "the Materials Project"}, {"formula": "NiPt2", "space_group": "I4/mmm", "share_of_atoms": 0.188, "formation_energy_eV_per_atom": -0.125, "structure_is_from": "Alexandria"}, {"formula": "MgPt7", "space_group": "Fm-3m", "share_of_atoms": 0.125, "formation_energy_eV_per_atom": -0.348, "structure_is_from": "the Materials Project"}], "energy_above_that_mixture_meV_per_atom": 5}, "structure": {"cell": {"a": 3.908, "c": 15.646}, "sites": [["Mg", "1a", 0, 0, 0], ["Mg", "2g", 0, 0, 0.2516], ["Ni", "1b", 0, 0, 0.5], ["Pt", "1c", 0.5, 0.5, 0], ["Pt", "1d", 0.5, 0.5, 0.5], ["Pt", "2h", 0.5, 0.5, 0.2527], ["Pt", "4i", 0, 0.5, 0.126], ["Pt", "4i", 0, 0.5, 0.3793]], "relaxed_in": "r²SCAN", "before_relaxation": {"source": "a calculated one from the Alexandria database", "space_group": "P4/mmm", "cell": {"a": 3.934, "c": 15.85}, "sites": [["Mg", "1a", 0, 0, 0], ["Mg", "2g", 0, 0, 0.2519], ["Ni", "1b", 0, 0, 0.5], ["Pt", "1c", 0.5, 0.5, 0], ["Pt", "1d", 0.5, 0.5, 0.5], ["Pt", "2h", 0.5, 0.5, 0.2525], ["Pt", "4i", 0, 0.5, 0.126], ["Pt", "4i", 0, 0.5, 0.379]]}}, "notes_on_the_results": {"notes": ["The relaxed crystal is itself among the listed phases, one from Alexandria."]}, "run_times": {"relaxation_and_ground_state": ["The learned potential PET-OMat, first guess at the structure, which DFT may not use (16 atoms): 12 s on 4 vCPUs (AMD EPYC).", "Our DFT code, r²SCAN single point, 3 runs (16 atoms, spin-polarised): from 51 s (32 k-points) to 1.9 min (200 k-points, light settings) on 4 vCPUs (Intel Xeon), summing to 4.5 min.", "Our DFT code, r²SCAN single point, 5 runs (spin-polarised): from 26 s (32 atoms, 100 k-points, light settings) to 66 s (16 atoms, 864 k-points) on 16 vCPUs (AMD EPYC), summing to 3.9 min.", "Our DFT code, r²SCAN relaxation, 3 runs (16 atoms, spin-polarised, 5 steps): from 1.7 min (196 k-points) to 4.0 min (864 k-points) on 16 vCPUs (AMD EPYC), summing to 7.8 min.", "Our DFT code, r²SCAN single point (16 atoms, 196 k-points, light settings): 17 s on 4 vCPUs (Intel Xeon).", "Our DFT code, r²SCAN single point, 3 runs (32 atoms, spin-polarised): from 58 s (128 k-points, light settings) to 1.7 min (400 k-points) on 16 vCPUs (AMD EPYC), summing to 3.7 min.", "Our DFT code, r²SCAN relaxation (32 atoms, 400 k-points, spin-polarised, 4 steps): 1.9 min on 16 vCPUs (AMD EPYC).", "Our DFT code, r²SCAN single point with band energies (32 atoms, 400 k-points, bands at 65 k-points, spin-polarised): 2.7 min on 16 vCPUs (AMD EPYC).", "Our DFT code, r²SCAN single point with density of states (32 atoms, 49 k-points, 392-point k-mesh for the density of states, spin-polarised): 48 s on 16 vCPUs (AMD EPYC).", "Our DFT code, r²SCAN+SOC single point with density of states (32 atoms, 49 k-points, 392-point k-mesh for the density of states): 3.4 min on 16 vCPUs (Intel Xeon).", "Together these used 6.8 vCPU-hours."]}}